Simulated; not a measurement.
{"formula": "KVHBP2O9", "space_group": "P-1", "property": "band gap", "method": {"name": "HSE06, without phonons or spin–orbit coupling", "program": "dft", "known_error": "In our tests on seven magnetic oxides of Ti or V, HSE06's gap was 0.9 to 2.2 eV wider than the measured one."}, "notes": ["Excitations within a partly filled d shell can absorb light far below this gap.", "Coordinates of k are in the reciprocal axes of the conventional cell.", "The remaining notes are on the crystal's structure and ground state.", "r²SCAN+U can choose the wrong magnetic order, or give one to a crystal that really has none."], "caution": "The crystal's structure or ground state is in some doubt; see the notes after the results.", "structure": {"cell": {"a": 5.177, "b": 8.057, "c": 8.396, "alpha": 87.08, "beta": 80.22, "gamma": 86.29}, "sites": [["K", "2i", 0.2205, 0.3246, 0.1098], ["V", "2i", 0.2344, 0.8025, 0.1925], ["H", "2i", 0.0302, 0.8376, 0.4939], ["B", "2i", 0.3761, 0.7365, 0.5533], ["P", "2i", 0.2836, 0.937, 0.8143], ["P", "2i", 0.3012, 0.4204, 0.6977], ["O", "2i", 0.0097, 0.9965, 0.7811], ["O", "2i", 0.0531, 0.3562, 0.7968], ["O", "2i", 0.2074, 0.8103, 0.4413], ["O", "2i", 0.2288, 0.6046, 0.6521], ["O", "2i", 0.2586, 0.8013, 0.9497], ["O", "2i", 0.3745, 0.3254, 0.5383], ["O", "2i", 0.4395, 0.0794, 0.8506], ["O", "2i", 0.445, 0.857, 0.6598], ["O", "2i", 0.4713, 0.5905, 0.2071]], "relaxed_in": "r²SCAN+U (U = 1 eV on V)", "starting_structure": "a measured one from the Crystallography Open Database"}, "values": {"band_gap_eV": 3.23, "gap_type": "direct", "valence_top_at": "Γ", "conduction_bottom_at": "Γ", "least_direct_gap_eV": 3.23, "sizes_of_the_largest_moments_within_atomic_spheres_μB": {"V": 1.55}}, "ground_state": {"method": "r²SCAN+U", "program": "dft", "energy_above_hull_meV_per_atom": 0, "band_gap_eV": 1.56, "magnetic_order": "ferromagnetic", "kind_of_order_is_decided_in_this_method": false}, "notes_on_the_results": {"notes": ["Both edges belong to the majority spin.", "The conduction bands are as low at the zone-boundary point k = (0, 0.5, 0), to within 0.01 eV.", "The remaining notes are on the crystal's structure and ground state.", "The magnetic order is undecided, since the lowest states are too close to rank with confidence."]}, "run_times": {"this_property": ["HSE06 single point with band energies (30 atoms, 24 k-points, bands at 4 k-points, spin-polarised): 2.1 min on 16 vCPUs (Intel Xeon Platinum 8488C)."]}}